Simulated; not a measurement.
{"material": "perovskite SrTiO₃ with 1 La for Sr and 1 Al for Ti in 4 formula units, in the lowest arrangement found, as a (001) film at 0% biaxial strain", "wanted": "its permittivity, soft modes and gap, as a capacitor's dielectric", "series": ["perovskite SrTiO₃ with 1 La for Sr and 1 Al for Ti in 4 formula units, in the lowest arrangement found, as a (001) film under biaxial strain: the strain changes", "perovskite SrTiO₃ with 1 La for Sr and 1 Al for Ti in 4 formula units, in the lowest arrangement found, as a (hkl) film at 0% biaxial strain: the film's plane changes"], "method": "Plane-wave PAW DFT in VASP 6.6.1 (a patched build, r10), at 0 K and without spin, in a neutral periodic cell, Sr₃LaTi₃AlO₁₂. It has a cutoff of 600 eV, mostly the GW potentials, a correction for Pulay stress, and 16 k-points, moved a quarter of a step off Γ. The learned potential PET-MAD searched for distortions from 33 shaken starts, and PBEsol relaxed its lowest minimum. As the cell repeats, its added La and Al atoms form endless rows of sites under 4 Å apart. Each functional relaxed the atoms and the lattice itself, and went on downhill wherever a vibration at Γ was unstable, alone or with a strain, whose stiffness was taken from the learned potential. So only distortions with this cell's period were tried. The film is a bulk cell with no surfaces, which can stretch and shear out of its plane. Its strain is counted from the stress-free cell's lattice in the same functional, made cubic at its own volume, and is positive in tension. Force constants are by central differences: along all 57 directions in PBEsol, and along the soft and polar ones (13 in r²SCAN+rVV10 and 16 in the LDA) in the others, with PBEsol's between the rest. Optical permittivities and Born charges are by perturbation theory, which VASP doesn't have for meta-GGAs. So each permittivity that is labelled r²SCAN+rVV10 has that functional's structure and forces, but PBEsol's optical part and Born charges on that structure. For fields of 1 MV/cm, the atoms are relaxed at fixed strain under the field's forces on their zero-field Born charges, with the symmetry that the field leaves. Gaps are on a finer mesh through Γ. A hybrid's is for the r²SCAN+rVV10 structure, as PBEsol's gap there plus the hybrid's change from it on a coarse mesh. The dielectric-dependent hybrid is PBE0 with its share of exact exchange set to 1 over PBEsol's mean optical permittivity there.", "definitions": "Permittivities are relative and at fixed strain, for one domain with classical ions at 0 K, and have no part from moving walls, hopping defects or carriers. a, b and c are the conventional axes of the ideal perovskite structure, as this cell deforms them. Where it shears them, values along a, b and c are along the three perpendicular directions that lie nearest to them. A mean is a third of the trace. A numerical range is for every force constant being 0.1 eV/Å² stiffer or softer, and a permittivity is given as over a value where a direction that carries a dipole is too flat to resolve. The permittivity between two fields is the change in electric displacement over the change in field, each applied to the relaxed cell. An axis's soft mode is the lowest transverse vibration that gives at least a tenth of the ions' permittivity along it, or else the one that gives most. Where several give about a tenth, a slight change in the forces can change which that is. Even with no strain, a film's plane can split equal vibrations, and so their share. A negative frequency is an imaginary one. A polar distortion is one that allows a polarisation which the ions on their ideal sites wouldn't, and may be only a dopant's off-centring. Shifts are from the nearest ideal sites, less the anions' mean shift. Their polarisation has no part from the electrons, and includes that of the atoms that move around a dopant or vacancy, which isn't ferroelectricity. Space groups hold within 0.012 Å, and coordinations are Hoppe's effective ones. A cell's framework is the bonds of the cations on Ti's sites, up to 1.3 times each one's mean length. The cell counts as its phase while it keeps most of the ideal framework's bonds, gains few others, and keeps roughly its shape, so it may be tilted, distorted, or rebuilt around a dopant.", "known_errors": ["Against measurements, where the first method is judged by marks that were set beforehand. In these checks alone, a cell with any polar distortion counts as having a 1/ε of 0, since none of the measured crystals is ferroelectric.", "1/ε of titanates and KTaO₃ at room temperature, in r²SCAN+rVV10, PBEsol and the LDA: 5 values are off by a mean 46%, 61% and 32%, or with signs −43%, −61% and −12% (mark 20%). That misses. Scored again afterwards, with each polar cell's own permittivity: 5 values are off by a mean 36%, 42% and 32%, or with signs −33%, −41% and −12%.", "1/ε of rutile, titanates and BaZrO₃ under 50 K, in r²SCAN+rVV10, PBEsol and the LDA: 6 values are off by a mean 32%, 49% and 31%, or with signs −27%, −49% and −2.7% (mark 20%). That misses.", "1/ε between undoped oxides or their axes, in r²SCAN+rVV10, PBEsol and the LDA: 20 changes are off by 23%, 24% and 26% of their mean size (mark 50%); the sign is right in 20, 20 and 20 of 20 (mark 80%). That passes. Scored again afterwards, with each polar cell's own permittivity: 20 changes are off by 24%, 26% and 26% of their mean size; the sign is right in 20, 19 and 20 of 20.", "1/ε with doping or alloying, in rutile, perovskites and MgO, where Al in rutile has only a sign, in r²SCAN+rVV10, PBEsol and the LDA: 7 changes are off by 132%, 122% and 136% of their mean size (mark 50%); the sign is right in 8, 5 and 7 of 10 (mark 80%). That misses. Scored again afterwards, with each polar cell's own permittivity: 7 changes are off by 62%, 72% and 63% of their mean size; the sign is right in 8, 6 and 7 of 10.", "Whether a crystal, alloy or strained film is ferroelectric when cold, in r²SCAN+rVV10, PBEsol and the LDA: it's right in 17, 15 and 17 of 19 (mark 80%). That passes.", "Anatase's soft mode under strain, with no measurement on strained rutile, in r²SCAN+rVV10, PBEsol and the LDA: 3 changes are off by 113%, 121% and 62% of their mean size (mark 50%); the sign is right in 3, 3 and 3 of 3 (mark 100%). That misses.", "SrTiO₃'s permittivity between ±1 MV/cm at room temperature, from a fit that is probably extrapolated, and which of two directions in rutile a field lowers more, in r²SCAN+rVV10, PBEsol and the LDA: 1 value is off by 39%, 54% and 17%, or with signs 39%, 54% and 17% (mark 30%); the sign is right in 1, 1 and 1 of 1 (mark 100%). That misses.", "Undoped oxides' soft modes at room temperature, in r²SCAN+rVV10, PBEsol and the LDA: 11 values are off by a mean 17%, 27% and 15%, or with signs −14%, −27% and −9% (mark 15%). That misses.", "Lattice constants from rutile to RuO₂, IrO₂ and SnO₂, in r²SCAN+rVV10, PBEsol and the LDA: 6 changes are off by 10%, 17% and 16% of their mean size (mark 20%); the sign is right in 6, 6 and 6 of 6 (mark 100%). That passes.", "Undoped oxides' lattice constants at room temperature, in r²SCAN+rVV10, PBEsol and the LDA: 12 values are off by a mean 0.2%, 0.3% and 1.2%, or with signs −0.2%, −0.3% and −1.2% (mark 0.5%). That passes.", "Undoped oxides' optical permittivity, which for the first method is PBEsol's on its structure, in r²SCAN+rVV10, PBEsol and the LDA: 7 values are off by a mean 15%, 16% and 15%, or with signs 15%, 16% and 15% (mark 10%). That misses.", "Undoped oxides' gaps, mostly optical ones, in HSE06, the dielectric-dependent hybrid, r²SCAN+rVV10, PBEsol and the LDA: 18 values are off by a mean 8%, 6%, 29%, 42% and 40%, or with signs −2.6%, 3.0%, −29%, −42% and −40% (mark 10%); 11 changes are off by 38%, 20%, 38%, 48% and 43% of their mean size (mark 50%); the sign is right in 10, 11, 10, 9 and 10 of 11 (mark 80%). That passes.", "Undoped SrTiO₃ is slightly ferroelectric here in r²SCAN+rVV10 and PBEsol, but not in the LDA, so a change that undoes this can raise its permittivity. The real crystal isn't polar even when cold, because of its ions' quantum motion, which is left out here.", "A ferroelectric cell's permittivity is that of one frozen domain. So a dopant or strain that makes it more polar can lower it here, and yet raise it at room temperature, by bringing the Curie point nearer. No such permittivity has a check against measurements.", "A finer k-mesh moved a soft mode's force constant by up to 0.1 eV/Å² in rutile, anatase and SrTiO₃, which is about 3% of a permittivity of 100, and 30% of one of 1,000. Equivalent axes can differ by as much. Four cases were repeated whole on finer meshes, which moved their gaps by under 1%.", "In the first 63 repeats in Quantum ESPRESSO, with other potentials, PBEsol's 1/ε differed by a median 3%. Soft crystals differed more: KTaO₃'s permittivity was about 330 here and 2,500 there, and BaO's 109 and 75.", "A doped cell is one arrangement, and not an average over them. So the arrangement, and the cell's shape, can decide the sign of a change, and of a trend with the share.", "The learned potential slightly favours polar forms. Of the first 135 cells that were searched again from another seed, two ended lower, by 1 and 4 meV per formula unit. "], "doubts": ["Some of these results are doubtful; see the notes after them."], "static_permittivity_normal_to_the_film": {"r²SCAN+rVV10": 60.7, "PBEsol": 66.5, "LDA": 54.2}, "static_permittivity_along_a_b_c": {"r²SCAN+rVV10": [107, 301, 60.7], "PBEsol": [127, 151, 66.5], "LDA": [88.6, 148, 54.1]}, "mean_static_permittivity": {"r²SCAN+rVV10": 156, "PBEsol": 115, "LDA": 96.8}, "principal_static_permittivities": {"r²SCAN+rVV10": [60.3, 107, 301], "PBEsol": [65.8, 120, 160], "LDA": [53.5, 87.9, 149]}, "optical_permittivity_along_a_b_c": {"PBEsol on the r²SCAN+rVV10 structure": [5.65, 5.77, 5.74], "PBEsol": [5.63, 5.73, 5.71], "LDA": [5.63, 5.76, 5.72]}, "normal to the film": {"static_permittivity's_numerical_range": {"r²SCAN+rVV10": [58.9, 63.5], "PBEsol": [64.4, 69.5], "LDA": [52.7, 57.0]}, "permittivity_between_fields_of_±1_MV_per_cm": {"r²SCAN+rVV10": 60.0, "PBEsol": 65.4, "LDA": 53.8}, "polarisation_gained_in_each_field_uC_per_cm2": {"r²SCAN+rVV10": [5.18, 5.28], "PBEsol": [5.63, 5.77], "LDA": [4.61, 4.73]}, "energy_stored_in_each_field_J_per_cm3": {"r²SCAN+rVV10": [2.57, 2.63], "PBEsol": [2.77, 2.87], "LDA": [2.28, 2.36]}}, "soft_mode_along_a_b_c_per_cm": {"r²SCAN+rVV10": [90, 31, 168], "PBEsol": [86, 97, 144], "LDA": [92, 100, 175]}, "its_share_of_the_ions'_permittivity": {"r²SCAN+rVV10": [0.23, 0.29, 0.44], "PBEsol": [0.36, 0.62, 0.22], "LDA": [0.21, 0.3, 0.36]}, "the_cell's_lowest_and_highest_optical_vibration_per_cm": {"PBEsol": [50, 808]}, "gap_eV": {"r²SCAN+rVV10": 2.36, "PBEsol": 2.04, "LDA": 2.02, "HSE06": 3.49, "dielectric-dependent hybrid": 3.56}, "dielectric-dependent_hybrid's_share_of_exact_exchange": 0.175, "space_group": {"r²SCAN+rVV10": "P1, with a polar distortion", "PBEsol": "P1, with a polar distortion", "LDA": "P1, with a polar distortion"}, "a_b_c_A": {"r²SCAN+rVV10": [3.865, 3.865, 3.881], "PBEsol": [3.86, 3.86, 3.875], "LDA": [3.825, 3.825, 3.844]}, "angles_deg": {"r²SCAN+rVV10": [89.9, 90.0, 90.0], "PBEsol": [89.8, 90.0, 90.0], "LDA": [89.9, 90.0, 90.0]}, "volume_per_formula_unit_A3": {"r²SCAN+rVV10": 57.98, "PBEsol": 57.73, "LDA": 56.25}, "mean_polar_shift_of_Ti_along_a_b_c_A": {"r²SCAN+rVV10": [0.002, 0.008, -0.006], "PBEsol": [0.004, 0.028, -0.005], "LDA": [0.002, 0.013, -0.005]}, "polarisation_of_the_ions'_shifts_by_formal_charges_uC_per_cm2": {"r²SCAN+rVV10": 1.4, "PBEsol": 4.4, "LDA": 2.4}, "mean_angle_at_the_anions_that_join_octahedra_deg": {"r²SCAN+rVV10": 172.0, "PBEsol": 169.4, "LDA": 169.9}, "as_a_film": {"normal_along_a_b_c": [0.0, 0.0, 1.0], "mean_stress_in_the_plane_GPa": {"r²SCAN+rVV10": 1.1, "PBEsol": 0.9, "LDA": 1.3}, "energy_over_the_stress-free_cell_meV_per_formula_unit": {"r²SCAN+rVV10": 1.4, "PBEsol": 1.1, "LDA": 2.1}}, "what_explains_them_in_r²SCAN+rVV10": {"by_element": {"Sr": {"mean_bond_A": 2.717, "shortest_bond_A": 2.594, "coordination": 11.3, "largest_shift_A": 0.08, "mean_PBEsol_born_charge_along_a_b_c_e": [2.59, 2.53, 2.65]}, "La": {"mean_bond_A": 2.672, "shortest_bond_A": 2.551, "coordination": 11.0, "largest_shift_A": 0.09, "mean_PBEsol_born_charge_along_a_b_c_e": [4.12, 4.38, 4.31]}, "Ti": {"mean_bond_A": 1.95, "shortest_bond_A": 1.924, "coordination": 6.0, "largest_shift_A": 0.03, "mean_PBEsol_born_charge_along_a_b_c_e": [6.34, 6.6, 6.48]}, "Al": {"mean_bond_A": 1.921, "shortest_bond_A": 1.914, "coordination": 6.0, "largest_shift_A": 0.0, "mean_PBEsol_born_charge_along_a_b_c_e": [3.92, 3.85, 3.99]}, "O": {"largest_shift_A": 0.31, "mean_PBEsol_born_charge_along_a_b_c_e": [-2.9, -2.97, -2.97]}}, "framework's_bonds": {"ideal": 24, "lost": 0, "new": 0}, "valence_edge": {"over_the_mean_potential_at_the_oxygen_cores_eV": 122.2, "elements'_shares": {"O": 0.97}}, "conduction_edge": {"over_the_mean_potential_at_the_oxygen_cores_eV": 124.55, "elements'_shares": {"Ti": 0.96}}}, "changes": {"from": "perovskite SrTiO₃ with 1 La for Sr and 1 Al for Ti in 4 formula units, in the lowest arrangement found, stress-free", "1000 over the mean static permittivity": {"r²SCAN+rVV10": -1.4, "PBEsol": 0.4, "LDA": 0.7, "methods_agree_on_the_sign": "no"}, "the gap, in eV": {"r²SCAN+rVV10": 0.0, "PBEsol": 0.0, "LDA": -0.02, "HSE06": -0.02, "dielectric-dependent hybrid": -0.01, "methods_agree_on_the_sign": "too close to tell"}}, "second_code": {"method": "PBEsol in Quantum ESPRESSO 7.5, with PseudoDojo's norm-conserving potentials at 100 Ry, on VASP's PBEsol structure and k-points. It has its own optical permittivity, Born charges and forces, with the ions free only along VASP's responses to fields. A negative inverse means that this structure is unstable there.", "1000_over_each_principal_static_permittivity": {"VASP": [6.3, 8.4, 15.2], "Quantum ESPRESSO": [6.7, 8.8, 15.5]}, "mean_optical_permittivity": {"VASP": 5.69, "Quantum ESPRESSO": 5.63}, "its_pressure_less_VASP's_GPa": -0.5}, "wholly_in_r²SCAN+rVV10": {"method": "The same structure and force constants, with r²SCAN+rVV10's own optical permittivity and Born charges, from finite fields on a k-mesh of their own. In tests in PBEsol, such meshes made the optical permittivity 2 to 3% too low.", "static_permittivity_along_a_b_c": [103, 286, 58.1], "optical_permittivity_along_a_b_c": [5.06, 5.15, 5.12]}, "r²SCAN+rVV10_structure": {"cell_A": [[3.865, 3.865, 0.0], [3.865, -3.865, 0.0], [0.001, -0.007, -7.762]], "fractional_positions": {"Sr": "0.0009 0.9991 0.4924; 0.0001 0.0002 0.0100; 0.4996 0.5004 0.0068", "La": "0.5024 0.4985 0.4886", "Ti": "0.0009 0.4989 0.7534; 0.5013 0.9994 0.7510; 0.5003 0.9999 0.2478", "Al": "0.0002 0.4999 0.2498", "O": "0.9920 0.4975 0.4986; 0.0047 0.5029 0.0013; 0.2173 0.2167 0.7476; 0.5050 0.0047 0.5006; 0.2595 0.2649 0.2565; 0.4941 0.9971 0.9990; 0.2887 0.7125 0.7387; 0.2421 0.7535 0.2572; 0.7104 0.2881 0.7476; 0.7818 0.7846 0.7501; 0.7584 0.2458 0.2490; 0.7404 0.7355 0.2540"}}, "notes_on_the_results": {"doubts": ["The dopants have one of several orientations to the film, the same at every strain. In the stress-free cell, PBEsol's permittivity is 68.8 normal to this plane, and 68.8 to 189 over the planes that are equivalent without dopants or distortions.", "In r²SCAN+rVV10, PBEsol and the LDA the cell is polar, so its permittivity may be a frozen ferroelectric's, and far from that at room temperature."]}, "run_times": ["a search with the learned potential PET-MAD, 2 runs (20 atoms): 72 to 79 s each on 16 vCPUs (Intel Xeon).", "PBEsol permittivity and Born charges by perturbation theory in Quantum ESPRESSO (20 atoms): 2,644 s on 16 vCPUs (Intel Xeon).", "PBEsol forces on displaced atoms in Quantum ESPRESSO, 3 runs (20 atoms): 337 to 545 s each on 16 vCPUs (AMD EPYC, Intel Xeon)."]}